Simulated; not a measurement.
{"formula": "NbOI2", "space_group": "C2", "property": "band gap under pressure", "method": {"name": "r²SCAN+rVV10, from cells of slightly less and more volume with the shape and atoms relaxed, at 0 K", "program": "dft", "known_error": "In our tests of r²SCAN on nine mostly stiff crystals without moments, the gap's dE/d ln V was on average 1.0 eV from the measured one and its dE/dP 7 meV per GPa, though a soft crystal's error per GPa can be many times that."}, "notes": ["Its molecules, chains or layers are only weakly bound to one another, so the modulus, and any slope per GPa, is rough.", "The slopes leave out spin–orbit coupling, which can change them."], "caution": "The crystal's structure or ground state is in some doubt; see the notes after the results.", "values": {"gap_slope_with_pressure_meV_per_GPa": -54.4, "gap_slope_with_log_volume_eV": 1.3, "least_direct_gap_slope_with_log_volume_eV": 1.31, "hydrostatic_bulk_modulus_GPa": 23.9}, "structure": {"cell": {"a": 15.341, "b": 3.898, "c": 7.527, "beta": 105.36}, "sites": [["Nb", "4c", 0.0005, 0, 0.2924], ["O", "4c", 0.0008, 0.4703, 0.2877], ["I", "4c", 0.1275, 0.9622, 0.0677], ["I", "4c", 0.1546, 0.9665, 0.5856]], "relaxed_in": "r²SCAN+rVV10", "starting_structure": "a calculated one from the Materials Project"}, "ground_state": {"method": "r²SCAN+rVV10", "program": "dft", "energy_above_hull_meV_per_atom": 0, "band_gap_eV": 1.06, "band_gap_with_spin_orbit_eV": 1.01, "magnetic_order": "none"}, "notes_on_the_results": {"notes": ["With 2% less and more volume (steps of 0.02 in ln V), and the shape and atoms relaxed, the pressure changes by +0.53 and −0.42 GPa, which is a bulk modulus of 23.9 GPa. Each 1% of volume changes a by 0.73%, b by 0.14% and c by 0.12%, and the angles too.", "The r²SCAN+rVV10 gap changes by −26 meV when squeezed and by +26 meV when stretched, so dE/d ln V is 1.30 eV and dE/dP is −54.4 meV per GPa.", "The least direct gap changes by −26 meV when squeezed and by +26 meV when stretched, so its dE/d ln V is 1.31 eV and its dE/dP is −55.0 meV per GPa.", "The remaining notes are on the crystal's structure and ground state.", "At its size, the gap in r²SCAN+rVV10 is typically 20 to 40% too narrow, by our tests, and can be under half the real one."]}, "run_times": {"this_property": ["r²SCAN+rVV10 relaxation in a fixed cell, 9 runs (8 atoms, 200 k-points): from 13 s (1 step) to 36 s (6 steps) on 16 vCPUs (AMD EPYC), summing to 4.0 min.", "r²SCAN+rVV10 single point with band energies, 3 runs (8 atoms): from 20 s (60 k-points, bands at 50 k-points) to 21 s (48 k-points, bands at 50 k-points) on 4 vCPUs (AMD EPYC), summing to 61 s.", "Together these used 68 vCPU-minutes."]}}